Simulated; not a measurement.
{"formula": "SmAuPb", "space_group": "P6_3/mmc", "property": "optical response and colour of a metal", "method": {"name": "r²SCAN", "program": "our DFT code", "known_error": "In our tests on 21 metals, its reflectance near 633 nm missed the measured one by 4 percentage points in the median, but by 19 to 28 in copper, TiN and AuAl₂, and in an earlier test by 38 in VN."}, "notes": ["The spectrum is that of independent particles, without local fields or spin–orbit coupling. The free electrons' damping isn't calculated, but taken as 0.1 eV. The transitions between bands are smeared by 0.1 eV, and their lifetimes, which would smooth peaks and dips, are left out.", "A reflectance is a flat surface's at normal incidence, and the colour is that of its mirror reflection in daylight. They and ε are means over polarisations. The film is free-standing and has that mean ε, and the sunlight is AM1.5G. The sphere is far smaller than the wavelength, and a value for a range is a mean over photon energy.", "r²SCAN puts the filled d bands of Au too high, so any transitions from them begin too low, in a true metal by some tenths of an eV. The 4f electrons of Sm are held in the core, so every transition from or to them is missing.", "The lowest plasmon is taken as the first energy at which ε₁ rises through zero with an ε₂ under 2, or under 5 if that zero is sharp. The strongest peak of energy loss can lie far higher. Over 8 eV ε₁ often grazes zero, so the plasmon can be many eV wide, and another zero could have counted. Its energy hasn't been tested against measurement.", "The remaining notes are on the crystal's structure and ground state.", "A real form can lie above another if it is made at high pressure or temperature. DFT can also misrank two forms, as r²SCAN puts rutile above anatase, and hcp Co above bcc.", "Sm is calculated as trivalent, with its 4f electrons held in the core, so their moment and levels are left out. Its PAW file is pslibrary's, regenerated with an added f projector that was set by agreement with VASP.", "The ground state's values with spin–orbit coupling are our DFT code's without it, plus the changes that VASP finds in r²SCAN, since our DFT code can't add it with our PAW files that hold 4f electrons in the core."], "structure": {"cell": {"a": 4.795, "c": 7.696}, "sites": [["Sm", "2a", 0, 0, 0], ["Au", "2c", "1/3", "2/3", 0.25], ["Pb", "2d", "1/3", "2/3", 0.75]], "relaxed_in": "r²SCAN", "starting_structure": "a calculated one from the Materials Project"}, "values": {"unscreened_plasma_energy_of_free_electrons_eV": 3.01, "least_unscreened_plasma_energy_over_polarisations_eV": 2.08, "polarisation_of_plasmon_and_onset": "across c", "lowest_plasmon_eV": 11.18, "interband_onset_eV": null, "reflectance_percent": {"450 nm": 50, "550 nm": 50, "633 nm": 53, "650 nm": 53}, "permittivity_at_633_nm": {"ε1": -1.1, "ε2": 19}, "interband_ε2": {"0.5 eV": 50, "0.75 eV": 61, "1 eV": 35, "1.25 eV": 25, "1.5 eV": 26, "2 eV": 18, "3 eV": 13, "5 eV": 9.5}, "plasmonic_quality_−ε1/ε2_at_633_nm": 0.06, "colour_CIELAB": {"L*": 76, "a*": 1, "b*": 0, "C*": 1}, "sunlight_absorbed_by_an_opaque_piece_percent": 43, "daylight_through_a_10_nm_film_percent": 26, "width_of_hyperbolic_range_eV": 0.01, "absorption_of_a_small_sphere_in_water_um2_per_um3": {"400 to 700 nm": 16, "700 to 1350 nm": 5.3}, "mean_interband_ε2_from_800_to_2500_nm": 41}, "ground_state": {"method": "r²SCAN", "program": "our DFT code", "energy_above_hull_meV_per_atom": 180, "magnetic_order_without_4f_moments": "none"}, "notes_on_the_results": {"notes": ["The free electrons' plasma energy is 3.01 eV (3.4 across c and 2.1 along c). The plasmon is given for light polarised across c, where the crystal conducts best. That polarisation's ε₁ first rises through zero at 0.46 eV, but with an ε₂ of 41 that is too damped to count as a plasmon. The lowest zero that is sharp, or has little loss, is the plasmon at 11.18 eV.", "Up to 8 eV, the mean ε₂ of the transitions between bands has a local peak of 73 at 0.6 eV. For light polarised across c, the ε₂ of the transitions between bands is already over 1 at 0.3 eV, the lowest energy that is looked at, so no onset is given. A clear window, in which it stays under 1 just above the plasmon, is looked for only where the plasmon lies under 5 eV.", "At 633 nm, by axis, ε is −2.1 + 23i across c and 0.97 + 12i along c. Depending on the polarisation, it reflects 58% across c and 43% along c, a contrast of 14 points by the unrounded values.", "The absorption of a small sphere of it in water has no strong, clear peak between 0.5 and 5 eV, but rises to 52 μm² per μm³ by 5 eV. The sphere's plasmon needs ε₁ near −3.5 and a small ε₂.", "From 0.71 eV to 1.70 eV, ε₁ is negative for one polarisation and positive for another, and that is the widest of several such stretches. But to count as hyperbolic it has to be larger in size than ε₂ in both, and no such range is 0.05 eV wide. Within that stretch it comes nearest at 1.28 eV, where ε is 12 + 28i across c and −15 + 21i along c.", "The remaining notes are on the crystal's structure and ground state.", "The crystal lies 180 meV per atom above another structure of this formula, one built by analogy with a form of GdAuPb, in space group F-43m."]}, "run_times": {"this_property": ["Our DFT code, r²SCAN single point with independent-particle optics (6 atoms, 486 k-points, 53 empty bands): 10 min on 4 vCPUs (AMD EPYC)."]}}